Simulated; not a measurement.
{"formula": "IrAs3", "space_group": "Im-3", "property": "the elastic constants, and the bulk, shear and Young's moduli", "method": {"name": "small strains, starting from the crystal as relaxed in RPBE", "program": "our DFT code", "run_in": "RPBE", "as_run": ["Our DFT code strained the relaxed crystal, in RPBE."], "in_general": "The cell is strained slightly along each independent direction, its atoms are relaxed, and the elastic constants are read from the stresses, in the ground state's own method and magnetic order. The moduli are Hill's means for a dense polycrystal at 0 K. They say how a perfect crystal gives at first, and nothing of when it yields or breaks. Our DFT code, VASP or ABINIT gives the forces and stresses, and our own scripts fit the constants to them. Outside our DFT code they also relax the atoms, and they correct VASP's stress for its cutoff."}, "notes": ["Our DFT code strained the relaxed crystal, in RPBE."], "values": {"bulk_modulus_in_GPa": 122, "shear_modulus_in_GPa": 82, "Young's_modulus_in_GPa": 201}, "structure": {"cell": {"a": 8.632}, "sites": [["Ir", "8c", 0.25, 0.25, 0.25], ["As", "24g", 0, 0.1458, 0.3479]], "relaxed_in": "RPBE", "starting_structure": "a measured one from the Crystallography Open Database"}, "notes_on_the_results": {"notes": ["Elastic constants in GPa (atoms relaxed under strains of about 2%): C₁₁ = 240, C₁₂ = 63.1, C₄₄ = 78.0.", "A polycrystal, by Hill's mean: bulk modulus 122 GPa, shear modulus 82.1 GPa, Young's modulus 201 GPa, Poisson's ratio 0.23."]}, "run_times": {"this_calculation": ["Our DFT code, RPBE relaxation in a fixed cell for the elastic constants, 2 runs (16 atoms, 9×9×9 k-mesh, 5 steps): 1.8 to 3.0 min each on 16 vCPUs."]}}